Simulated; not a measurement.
{"series": "Guests put into the same voids of amorphous W₆₄B₂₀N₁₆, in which only the guest changes", "guest": "V", "host": "amorphous W₆₄B₂₀N₁₆", "what": "One extra V atom, put in turn into each cell's roomiest void and the roomiest that lies 4.5 Å or more from that, and the lowest way that was found out of the place in which it comes to rest. That can be the site of a host atom, which it has pushed away. These are single hops, often uphill or with neighbours moving too, and not a path across the film.", "method": "Plane-wave PAW DFT in our DFT code, in neutral cells at the host's own lattice, with a Gaussian smearing of 0.1 eV and no vibrational terms. r²SCAN relaxed the atoms to about 0.025 eV/Å, and ran climbing-image elastic bands to 0.06, at the one k-point (¼, ¼, ¼) and without the program's default test that a top has only one unstable direction. Its energies are single points with a search for lower electronic states, on a shifted 2×2×2 mesh, with a smooth cutoff centred on 510 eV, and are extrapolated to no smearing. PBEsol and RPBE have the same structures, scaled to the host's volume in that functional, with no relaxation or search of their own, so a very low barrier can come out negative. They start from r²SCAN's state, or for a foreign guest from V to Ni afresh, with a moment on it.", "search": "The learned potential PET-MAD-S 1.6 let the guest fall, up to six times, to any lower state that it found within 2 Å or behind a barrier under 0.3 eV. It then pulled it in up to 16 directions until it rested in a well 2 Å or more away, and relaxed up to six of those paths. r²SCAN ran up to four of the lowest. From r²SCAN's start, another learned potential then made bands to up to 32 points around the guest, and r²SCAN ran up to three of the lowest. Where r²SCAN met a lower start, both searches proposed again from there, for up to six rounds in all. r²SCAN's lowest band from the last start that moves the guest 1.8 Å or more is given, with any that ends in a well preferred. In 1 of the voids a like guest's result pointed to a much lower path or site, so its path, or its whole structure with this guest in its place, was tried too, with more rounds from any lower start. ", "definitions": "The solution energy is the cell's with the guest, less the host's and that of an atom of the guest's element. Where the host relaxed to a lower state once the guest was taken out, that state is the reference (host_settled_by_eV). The barrier is the path's top over its start, and the top over the element is the sum of those two. Any settling of the glass along the path counts in its top and end. An element's reference is its crystal, relaxed in each functional: body-centred cubic V. A rate is (kT/h) exp(−barrier/kT), with that prefactor assumed, for a guest that is already at the start. It ignores the hop back, and so is no rate of diffusion. Neighbours lie within 0.45 Å of the sum of the two covalent radii. Charges and volumes are Bader's, and are null where the program warned of unstable basins at or beside the guest, and for Be, whose charges proved erratic. Moments are Hirshfeld's, and in a host that is otherwise no magnet a small one on the cell alone may be an artefact. atoms_near lists those within 3.6 Å of the guest, by their x, y and z from it in Å. band is at the one k-point, and gives each image's distance of the guest from its start in Å, and its energy in eV. Of the other bands, an unfinished one was usually stopped as too high, so its top is no saddle, and one to no well ends under 0.05 eV below its top. band's_warnings are the program's own codes. estimated_change_at_a_relaxed_volume_eV comes from the pressures and the bulk modulus, and isn't included in any value.", "lab_check": "This missed its check. It rests on three loose measurements of Cu's activation energy, with a mark of 25% on average. The last probably includes the energy of solution, and our mean top over the element is 58% under it. We found no value that we could use for amorphous Ta–N, Ta–Si–N, Ti–Si–N, W–N or a carbide. In 32 scored cases in metallic glasses the same barrier was on average 53% off, and too low in all. So these single hops' barriers and rates shouldn't be taken for those of long-range diffusion. No solution energy was checked.", "known_errors": "Sites differ, so in nitrides and carbides a case's mean solution energy has a standard error of about 0.24 eV (34% of its typical size), and its mean barrier one of 0.23 eV (18%). In other hosts those are 0.16 eV (26%) and 0.18 eV (16%). A missed path leaves a barrier too high, and a missed site leaves a solution energy too high and usually its barrier too low. A settling of the glass that no run exposed counts as binding, and leaves a solution energy too low. The later rounds of the search lowered the first round's top by over 0.1 eV in 161 of 791 voids. In 5% of hops the motion across the top is chiefly the host's, so the barrier of the guest's own step may differ. In 15 cases, a search twice as hard from another seed moved 90 solution energies by a mean of 0.24 eV (31% of their mean size): 22 down and 14 up by over 0.1 eV, and at worst by 2.0. It moved 88 barriers by a mean of 0.29 eV (22% of their mean size): 22 down and 24 up by over 0.1 eV, and at worst by 2.5. It moved those 15 cases' mean barriers by a mean of 0.16 eV (12% of their mean size). Going from the one k-point to the mesh moved 1309 barriers of voids and vacancies by a mean of 0.05 eV (5% of their mean size), and a 3×3×3 mesh then moved 16 voids' barriers by a mean of 0.02 eV (1% of their mean size). VASP's r²SCAN, on the same structures, differed from 23 barriers by a mean of 0.005 eV (0.5% of their mean size). The test of a top's order left 13 voids' barriers unchanged, 12 of them in metallic glasses. Three more, in trial cells of nitrides, gave no comparison, as the repeat found a lower start. No larger cell was tried.", "the_host": {"cells": "3 periodic cells with no surface, chosen from four or five for a low energy and no strong Bragg peak, though so small a cell can be partly ordered or demixed. Learned potentials quenched them from the melt (NEP89, under 1 GPa, at about 10 and 200 K/ps; PET-MAD-S 1.6 at about 400 K/ps), with springs to keep hot anions from pairing. The learned PET-MAD-S 1.6 annealed each briefly and kept whichever of 630 or more local disturbances, swaps of unlike atoms among them, lowered it, and r²SCAN relaxed it to about zero stress. Such a glass can still settle further, and a deposited film can be more porous, less pure or crystalline.", "atoms_in_a_cell": {"B": 22, "N": 18, "W": 70}, "in_r²SCAN_without_spin": {"density_g_cm3": 16.06, "one_cell's_rough_bulk_modulus_GPa": 290, "states_at_the_Fermi_level_per_eV_and_atom": 0.43, "mean_Bader_charges_e": {"B": -0.95, "N": -1.54, "W": 0.7}}}, "over_the_voids": {"solution_energy_eV": {"count": 6, "mean": {"PBEsol": -0.8, "RPBE": -0.48}, "r²SCAN's_range": [-1.14], "r²SCAN's_standard_error": 0.22, "methods'_agreement_beyond_0.05_eV": {"on_each_member's_sign": {"agree": 6, "disagree": 0}, "on_each_pair's_order": {"agree": 15, "disagree": 0}}}, "barrier_eV": {"count": 6, "mean": {"r²SCAN": 2.05, "PBEsol": 2.12, "RPBE": 1.9}, "r²SCAN's_range": [2.63], "r²SCAN's_standard_error": 0.22, "methods'_agreement_beyond_0.05_eV": {"on_each_member's_sign": {"agree": 6, "disagree": 0}, "on_each_pair's_order": {"agree": 14, "disagree": 0, "too_close_to_tell": 1}}}, "top_over_the_element_eV": {"count": 6, "mean": {"r²SCAN": 1.44, "PBEsol": 1.33, "RPBE": 1.42}, "r²SCAN's_standard_error": 0.34, "methods'_agreement_beyond_0.05_eV": {"on_each_member's_sign": {"agree": 6, "disagree": 0}, "on_each_pair's_order": {"agree": 14, "disagree": 0, "too_close_to_tell": 1}}}}, "voids": [{"cell": 1, "doubts": ["Some of these results are doubtful; see the notes after them."], "solution_energy_eV": {"r²SCAN": -0.75, "PBEsol": -1.0, "RPBE": -0.57}, "barrier_eV": {"r²SCAN": 2.41, "PBEsol": 2.38, "RPBE": 2.23}, "top_over_the_element_eV": {"PBEsol": 1.38, "RPBE": 1.65}, "end_over_start_eV": {"r²SCAN": 1.98, "PBEsol": 2.01}, "log10_of_the_hop's_rate_per_s": {"100 °C": {"r²SCAN": -19.7, "PBEsol": -19.2, "RPBE": -17.2, "spread": 2.5}, "400 °C": {"r²SCAN": -4.9, "PBEsol": -4.7, "RPBE": -3.5, "spread": 1.4}}, "host_settled_by_eV": {"r²SCAN": 0.57}, "in_r²SCAN": {"start's_distance_from_the_void_Å": 0.5, "at_the_start": {"neighbours": {"N": {"count": 4, "shortest_Å": 2.03, "mean_Å": 2.15}, "W": {"count": 10, "shortest_Å": 2.54, "mean_Å": 2.85}}, "charge_e": 1.14, "volume_Å³": 8.9, "moment_μB": 0.0}, "host_atoms_displaced_over_1_Å_at_the_start": {"B": 1, "N": 2}, "rise_in_the_cell's_pressure_on_insertion_GPa": 1.32, "estimated_change_at_a_relaxed_volume_eV": {"solution_energy": -0.05, "barrier": -0.06}, "at_the_top": {"neighbours": {"B": {"count": 1, "shortest_Å": 2.32, "mean_Å": 2.32}, "N": {"count": 2, "shortest_Å": 1.94, "mean_Å": 1.96}, "W": {"count": 7, "shortest_Å": 2.42, "mean_Å": 2.7}}, "charge_e": 1.03, "volume_Å³": 9.6, "moment_μB": 0.0}, "moving_most_across_the_top": "the guest", "at_the_end": {"neighbours": {"B": {"count": 1, "shortest_Å": 2.09, "mean_Å": 2.09}, "N": {"count": 2, "shortest_Å": 1.84, "mean_Å": 1.88}, "W": {"count": 8, "shortest_Å": 2.41, "mean_Å": 2.68}}, "charge_e": 1.05, "volume_Å³": 8.3, "moment_μB": 0.0}, "jump_Å": 2.49, "neighbours_left_behind": 7, "other_atoms_that_moved_over_1_Å": ["N 1.7"], "band": [[0.0, 0.0], [0.3, 0.29], [0.4, 1.94], [0.2, 1.65], [0.3, 1.63], [0.8, 2.12], [1.7, 2.37], [2.2, 2.21], [2.3, 1.85], [2.5, 1.59], [2.5, 1.99]], "band's_warnings": ["neb_end_point"], "other_bands'_tops_eV": ["2.74", "3.19", "3.07 (unfinished)", "3.50 (unfinished)"], "moved_with_spin": false, "rise_in_the_cell's_pressure_from_start_to_top_GPa": 0.78}, "notes_on_the_results": {"doubts": ["The host settled by 0.6 eV around this guest, so its cell is no longer quite the one that other guests met."]}}, {"cell": 1, "doubts": ["Some of these results are doubtful; see the notes after them."], "solution_energy_eV": {"PBEsol": -0.63}, "barrier_eV": {"RPBE": 1.62}, "top_over_the_element_eV": {"PBEsol": 1.03}, "end_over_start_eV": {"r²SCAN": -0.04, "PBEsol": 0.07, "RPBE": -0.04}, "log10_of_the_hop's_rate_per_s": {"100 °C": {"r²SCAN": -9.6, "PBEsol": -9.5, "RPBE": -8.9, "spread": 0.7}, "400 °C": {"r²SCAN": 0.7, "PBEsol": 0.7, "RPBE": 1.1, "spread": 0.4}}, "in_r²SCAN": {"start's_distance_from_the_void_Å": 0.5, "at_the_start": {"neighbours": {"B": {"count": 1, "shortest_Å": 2.23, "mean_Å": 2.23}, "N": {"count": 3, "shortest_Å": 1.9, "mean_Å": 2.01}, "W": {"count": 9, "shortest_Å": 2.53, "mean_Å": 2.84}}, "charge_e": 1.2, "volume_Å³": 8.6, "moment_μB": 0.0}, "host_atoms_displaced_over_1_Å_at_the_start": {"B": 1}, "rise_in_the_cell's_pressure_on_insertion_GPa": 2.19, "estimated_change_at_a_relaxed_volume_eV": {"solution_energy": -0.08, "barrier": -0.01}, "at_the_top": {"neighbours": {"B": {"count": 2, "shortest_Å": 2.26, "mean_Å": 2.29}, "N": {"count": 1, "shortest_Å": 1.97, "mean_Å": 1.97}, "W": {"count": 9, "shortest_Å": 2.47, "mean_Å": 2.89}}, "charge_e": 1.04, "volume_Å³": 9.4, "moment_μB": 0.0}, "moving_most_across_the_top": "W, 2.5 Å from the guest", "at_the_end": {"neighbours": {"B": {"count": 1, "shortest_Å": 2.11, "mean_Å": 2.11}, "N": {"count": 2, "shortest_Å": 1.98, "mean_Å": 2.0}, "W": {"count": 11, "shortest_Å": 2.51, "mean_Å": 2.94}}, "charge_e": 1.1, "volume_Å³": 9.3, "moment_μB": 0.0}, "jump_Å": 2.68, "neighbours_left_behind": 7, "other_atoms_that_moved_over_1_Å": ["W 2.4", "B 1.9"], "band": [[0.0, 0.0], [0.1, -0.05], [0.5, 0.9], [1.2, 1.2], [1.3, 1.25], [1.6, 1.64], [1.6, 0.4], [1.6, -0.57], [2.0, 0.28], [2.7, -0.05], [2.7, -0.19]], "band's_warnings": ["neb_end_point"], "other_bands'_tops_eV": ["1.72", "2.20", "2.67 (unfinished)", "2.78 (unfinished)", "3.91 (unfinished)"], "moved_with_spin": true, "rise_in_the_cell's_pressure_from_start_to_top_GPa": 0.11}, "notes_on_the_results": {"doubts": ["Between its ends the band dips 0.4 eV below both, so the barrier isn't that of leaving the lowest state on the way."]}}, {"cell": 2, "barrier_eV": {"PBEsol": 1.33, "RPBE": 1.14}, "end_over_start_eV": {"PBEsol": 0.65, "RPBE": 0.5}, "log10_of_the_hop's_rate_per_s": {"100 °C": {"r²SCAN": -3.7, "PBEsol": -5.0, "RPBE": -2.6, "spread": 2.4}, "400 °C": {"r²SCAN": 4.0, "PBEsol": 3.2, "RPBE": 4.6, "spread": 1.4}}, "host_settled_by_eV": {"r²SCAN": 0.15}, "in_r²SCAN": {"start's_distance_from_the_void_Å": 0.5, "at_the_start": {"neighbours": {"B": {"count": 1, "shortest_Å": 2.01, "mean_Å": 2.01}, "N": {"count": 3, "shortest_Å": 2.0, "mean_Å": 2.06}, "W": {"count": 8, "shortest_Å": 2.55, "mean_Å": 2.78}}, "charge_e": 1.14, "volume_Å³": 8.6, "moment_μB": 0.0}, "host_atoms_displaced_over_1_Å_at_the_start": {}, "rise_in_the_cell's_pressure_on_insertion_GPa": 1.88, "estimated_change_at_a_relaxed_volume_eV": {"solution_energy": -0.04, "barrier": -0.06}, "at_the_top": {"neighbours": {"B": {"count": 1, "shortest_Å": 2.16, "mean_Å": 2.16}, "N": {"count": 3, "shortest_Å": 1.93, "mean_Å": 2.1}, "W": {"count": 11, "shortest_Å": 2.38, "mean_Å": 3.09}}, "charge_e": 1.2, "volume_Å³": 9.2, "moment_μB": 0.0}, "moving_most_across_the_top": "the guest", "at_the_end": {"neighbours": {"B": {"count": 1, "shortest_Å": 2.25, "mean_Å": 2.25}, "N": {"count": 2, "shortest_Å": 1.91, "mean_Å": 1.96}, "W": {"count": 10, "shortest_Å": 2.44, "mean_Å": 2.9}}, "charge_e": 1.05, "volume_Å³": 8.8, "moment_μB": 0.0}, "jump_Å": 2.07, "neighbours_left_behind": 6, "other_atoms_that_moved_over_1_Å": [], "band": [[0.0, 0.0], [0.2, 0.62], [1.0, 1.23], [1.7, 0.37], [1.8, 0.07], [1.8, 0.04], [2.0, 0.5], [2.1, 0.46]], "band's_warnings": ["neb_end_point"], "other_bands'_tops_eV": ["1.23", "1.93 (unfinished)", "2.22 (unfinished)", "2.51 (unfinished)", "2.69 (unfinished)", "3.00 (unfinished)"], "moved_with_spin": false, "rise_in_the_cell's_pressure_from_start_to_top_GPa": 0.99}}, {"cell": 2, "solution_energy_eV": {"PBEsol": 0.2, "RPBE": 0.33}, "barrier_eV": {"PBEsol": 2.68, "RPBE": 2.24}, "top_over_the_element_eV": {"PBEsol": 2.88, "RPBE": 2.57}, "end_over_start_eV": {"PBEsol": 2.48, "RPBE": 2.16}, "log10_of_the_hop's_rate_per_s": {"100 °C": {"r²SCAN": -19.8, "PBEsol": -23.2, "RPBE": -17.4, "spread": 5.8}, "400 °C": {"r²SCAN": -5.0, "PBEsol": -6.9, "RPBE": -3.6, "spread": 3.3}}, "in_r²SCAN": {"start's_distance_from_the_void_Å": 1.2, "at_the_start": {"neighbours": {"B": {"count": 2, "shortest_Å": 2.44, "mean_Å": 2.44}, "N": {"count": 1, "shortest_Å": 2.26, "mean_Å": 2.26}, "W": {"count": 11, "shortest_Å": 2.52, "mean_Å": 2.87}}, "charge_e": 0.95, "volume_Å³": 9.7, "moment_μB": 0.0}, "host_atoms_displaced_over_1_Å_at_the_start": {"B": 1}, "rise_in_the_cell's_pressure_on_insertion_GPa": 2.02, "estimated_change_at_a_relaxed_volume_eV": {"solution_energy": -0.07, "barrier": -0.27}, "at_the_top": {"neighbours": {"B": {"count": 1, "shortest_Å": 2.23, "mean_Å": 2.23}, "N": {"count": 1, "shortest_Å": 2.29, "mean_Å": 2.29}, "W": {"count": 9, "shortest_Å": 2.46, "mean_Å": 2.89}}, "charge_e": 0.91, "volume_Å³": 10.9, "moment_μB": 0.0, "atoms_near": "B 0.53 1.70 1.34; N 0.96 -1.56 -1.38; W 0.93 -0.37 2.24; W -1.15 -1.51 -1.73; W 0.90 0.28 -2.41; W -1.95 1.08 -1.75; W 0.35 -2.81 0.12; B -0.42 -2.02 1.96; W 0.33 2.83 -0.71; W -1.65 2.41 0.86; W 2.87 -1.34 -0.68; B 2.17 2.57 0.72; W 3.29 0.48 1.03; N 1.21 2.27 -2.36; N 1.00 -2.59 2.18"}, "moving_most_across_the_top": "the guest", "at_the_end": {"neighbours": {"B": {"count": 2, "shortest_Å": 2.2, "mean_Å": 2.42}, "N": {"count": 1, "shortest_Å": 2.14, "mean_Å": 2.14}, "W": {"count": 10, "shortest_Å": 2.41, "mean_Å": 2.89}}, "charge_e": 0.87, "volume_Å³": 10.3, "moment_μB": 0.0}, "jump_Å": 2.52, "neighbours_left_behind": 7, "other_atoms_that_moved_over_1_Å": ["W 2.1", "W 1.3", "B 1.2", "N 1.0"], "band": [[0.0, 0.0], [0.1, 0.28], [0.2, 0.81], [0.3, 1.57], [0.2, 1.55], [0.2, 1.36], [0.2, 1.14], [0.2, 1.29], [0.8, 1.79], [1.7, 2.44], [2.5, 2.35]], "other_bands'_tops_eV": ["2.44", "2.96 (unfinished)", "2.97 (unfinished)", "3.77 (unfinished)", "4.03 (unfinished)"], "moved_with_spin": false, "rise_in_the_cell's_pressure_from_start_to_top_GPa": 2.59}}, {"cell": 3, "solution_energy_eV": {"r²SCAN": -1.14, "PBEsol": -1.41, "RPBE": -0.95}, "barrier_eV": {"r²SCAN": 2.63, "PBEsol": 2.73, "RPBE": 2.37}, "top_over_the_element_eV": {"r²SCAN": 1.5, "PBEsol": 1.32, "RPBE": 1.42}, "end_over_start_eV": {"r²SCAN": 2.3, "PBEsol": 2.36, "RPBE": 2.03}, "log10_of_the_hop's_rate_per_s": {"100 °C": {"r²SCAN": -22.7, "PBEsol": -24.0, "RPBE": -19.1, "spread": 4.9}, "400 °C": {"r²SCAN": -6.6, "PBEsol": -7.3, "RPBE": -4.6, "spread": 2.7}}, "host_settled_by_eV": {"r²SCAN": 0.01}, "in_r²SCAN": {"start's_distance_from_the_void_Å": 0.3, "at_the_start": {"neighbours": {"B": {"count": 1, "shortest_Å": 2.2, "mean_Å": 2.2}, "N": {"count": 4, "shortest_Å": 2.03, "mean_Å": 2.06}, "W": {"count": 10, "shortest_Å": 2.62, "mean_Å": 2.93}}, "charge_e": 1.32, "volume_Å³": 8.4, "moment_μB": 0.0, "atoms_near": "N 1.96 0.23 -0.49; N -1.74 -0.26 -1.01; N -0.25 1.89 -0.81; N 0.44 -2.03 0.28; B -1.33 -0.09 1.75; W -1.51 -2.12 -0.27; W 1.48 2.21 0.26; W 1.63 -1.67 -1.49; W 0.44 -1.45 2.34; W 1.37 1.20 -2.31; W 0.44 1.36 2.64; W -1.43 2.51 0.87; W 2.78 -0.30 1.37; W -1.69 1.40 -2.21; W -3.27 0.24 0.26; B -2.55 0.94 2.29"}, "host_atoms_displaced_over_1_Å_at_the_start": {"B": 1}, "rise_in_the_cell's_pressure_on_insertion_GPa": 1.12, "estimated_change_at_a_relaxed_volume_eV": {"solution_energy": -0.02, "barrier": -0.09}, "at_the_top": {"neighbours": {"B": {"count": 1, "shortest_Å": 2.29, "mean_Å": 2.29}, "N": {"count": 2, "shortest_Å": 2.01, "mean_Å": 2.01}, "W": {"count": 8, "shortest_Å": 2.43, "mean_Å": 2.87}}, "charge_e": 1.13, "volume_Å³": 9.7, "moment_μB": 0.0}, "moving_most_across_the_top": "the guest", "at_the_end": {"neighbours": {"B": {"count": 1, "shortest_Å": 2.21, "mean_Å": 2.21}, "N": {"count": 2, "shortest_Å": 2.1, "mean_Å": 2.12}, "W": {"count": 10, "shortest_Å": 2.35, "mean_Å": 2.92}}, "charge_e": 1.05, "volume_Å³": 9.8, "moment_μB": 0.0}, "jump_Å": 2.48, "neighbours_left_behind": 8, "other_atoms_that_moved_over_1_Å": ["W 1.5", "W 1.0"], "band": [[0.0, 0.0], [0.0, 0.11], [0.2, 0.69], [0.6, 1.76], [0.9, 2.34], [1.2, 2.5], [1.4, 2.55], [1.6, 2.63], [1.9, 2.72], [2.3, 2.54], [2.5, 2.45]], "other_bands'_tops_eV": ["2.72", "2.72", "2.62 (to no well)", "2.62 (to no well)", "4.22 (unfinished)"], "moved_with_spin": true, "rise_in_the_cell's_pressure_from_start_to_top_GPa": 1.65}}, {"cell": 3, "solution_energy_eV": {"r²SCAN": -0.7, "PBEsol": -0.85, "RPBE": -0.52}, "end_over_start_eV": {"PBEsol": 1.92, "RPBE": 1.79}, "log10_of_the_hop's_rate_per_s": {"100 °C": {"r²SCAN": -13.4, "PBEsol": -13.7, "RPBE": -11.6, "spread": 2.1}, "400 °C": {"r²SCAN": -1.4, "PBEsol": -1.6, "RPBE": -0.4, "spread": 1.2}}, "in_r²SCAN": {"start's_distance_from_the_void_Å": 0.3, "at_the_start": {"neighbours": {"B": {"count": 2, "shortest_Å": 2.17, "mean_Å": 2.29}, "N": {"count": 3, "shortest_Å": 1.91, "mean_Å": 1.97}, "W": {"count": 9, "shortest_Å": 2.55, "mean_Å": 2.84}}, "charge_e": 1.21, "volume_Å³": 8.0, "moment_μB": 0.0}, "host_atoms_displaced_over_1_Å_at_the_start": {}, "rise_in_the_cell's_pressure_on_insertion_GPa": 1.82, "estimated_change_at_a_relaxed_volume_eV": {"solution_energy": -0.05, "barrier": -0.01}, "at_the_top": {"neighbours": {"B": {"count": 1, "shortest_Å": 2.21, "mean_Å": 2.21}, "N": {"count": 3, "shortest_Å": 1.85, "mean_Å": 1.96}, "W": {"count": 8, "shortest_Å": 2.5, "mean_Å": 2.85}}, "charge_e": 1.23, "volume_Å³": 8.5, "moment_μB": 0.0}, "moving_most_across_the_top": "the guest", "at_the_end": {"neighbours": {"B": {"count": 1, "shortest_Å": 2.27, "mean_Å": 2.27}, "N": {"count": 3, "shortest_Å": 1.92, "mean_Å": 1.99}, "W": {"count": 8, "shortest_Å": 2.46, "mean_Å": 2.86}}, "charge_e": 1.2, "volume_Å³": 8.6, "moment_μB": 0.0}, "jump_Å": 2.72, "neighbours_left_behind": 8, "other_atoms_that_moved_over_1_Å": ["N 1.0"], "band": [[0.0, 0.0], [0.9, 1.52], [1.8, 1.6], [2.0, 1.33], [2.0, 1.55], [2.6, 2.11], [2.7, 2.06]], "other_bands'_tops_eV": ["3.17", "4.01 (unfinished)", "4.18 (unfinished)", "4.58 (unfinished)", "5.36 (unfinished)"], "moved_with_spin": false, "rise_in_the_cell's_pressure_from_start_to_top_GPa": 0.23}}], "run_times": ["a search for paths on the learned potential PET-MAD-S 1.6 (111 atoms): 3,280 s on 16 vCPUs (AMD EPYC).", "r²SCAN relaxations and elastic bands in our DFT code, for a guest in a void, 20 runs (111 atoms): 43 to 286 s each on one H100.", "searches for saddles and their ends with a learned potential, and not DFT, 9 runs (111 atoms): 51 to 169 s each on one shared H100.", "a search for paths on the learned potential PET-MAD-S 1.6, 4 runs (111 atoms): 1,319 to 1,715 s each on 4 vCPUs (AMD EPYC).", "searches for lower electronic states, and single points in r²SCAN, PBEsol and RPBE, in our DFT code, 9 runs (110 to 111 atoms): 31 to 130 s each on one H100.", "r²SCAN relaxation of an element's crystal in our DFT code (1 atoms): 10 s on 8 vCPUs (AMD EPYC).", "PBEsol relaxation of an element's crystal in our DFT code (1 atoms): 8 s on 8 vCPUs (AMD EPYC).", "RPBE relaxation of an element's crystal in our DFT code (1 atoms): 8 s on 8 vCPUs (AMD EPYC).", "searches for lower electronic states, and single points in r²SCAN, PBEsol and RPBE, in our DFT code, 3 runs (110 atoms): 34 to 39 s each on one H200."]}